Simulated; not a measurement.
{"formula": "CsMnRhCl6", "space_group": "P312", "property": "magnetic ordering temperature, exchange couplings and magnons", "method": {"name": "r²SCAN+U+rVV10 (U = 1.7 eV on Mn) fit to collinear orders' energies, with a classical Monte Carlo", "program": "The DFT code and UppASD 6.0.2", "known_error": "On oxides and fluorides with a U it was mostly too low, and came within a quarter of the measured ordering temperature for 7 of 9 in our first test but only 1 of 11 in a second, where it gave 0.1 to 2 times the measured one, and it was far too high for a ferromagnetic iodide."}, "notes": ["These values belong to the calculated collinear order, which may well not be the real one, and another order would have others.", "The couplings are from the energies of collinear orders, with the relaxed crystal held. 10 runs were made, in cells of up to 36 atoms. The k-meshes have 12 to 32 points.", "The model leaves out anisotropy, which can hold a collinear order against a small gain.", "The Curie–Weiss temperature is much rougher than an ordering temperature, and can have the wrong sign where couplings compete.", "A coupling's neighbours are the number of such pairs that an atom of its first site has, on average.", "With the same couplings, quantum spins S would have mean-field and Curie–Weiss temperatures (S + 1)/S times as large as these classical ones.", "With a U the couplings and magnons may still be too strong. Classical spins order too low, which can hide that in the temperature.", "The remaining notes are on the crystal's structure and ground state.", "In our tests on five chlorides and bromides, the gap in r²SCAN with a U was up to 1.5 eV too narrow.", "r²SCAN+U+rVV10 can choose the wrong magnetic order, or give one to a crystal that really has none."], "caution": "The crystal's structure or ground state is in some doubt; see the notes after the results.", "structure": {"cell": {"a": 6.302, "c": 7.81}, "sites": [["Cs", "1a", 0, 0, 0], ["Mn", "1d", "1/3", "2/3", 0.5], ["Rh", "1f", "2/3", "1/3", 0.5], ["Cl", "6l", 0.3716, 0.0219, 0.6749]], "relaxed_in": "r²SCAN+U+rVV10 (U = 1.7 eV on Mn)", "starting_structure": "a calculated one from the Alexandria database"}, "values": {"curie_temperature_K": null, "mean_field_temperature_K": null, "curie_weiss_temperature_K": 0.35, "model_keeps_the_order": false, "magnon_bandwidth_meV": null, "mean_spins_with_what_they_induce_μB": {"Mn": 5.0}, "chief_couplings": [{"pair": "Mn–Mn", "distance_Å": 6.3, "neighbours": 6, "J_meV": 0.02}, {"pair": "Mn–Mn", "distance_Å": 7.81, "neighbours": 2, "J_meV": -0.01}]}, "ground_state": {"method": "r²SCAN+U+rVV10", "program": "dft", "energy_above_hull_meV_per_atom": 50, "magnetic_order": "ferromagnetic", "kind_of_order_is_decided_in_this_method": false}, "notes_on_the_results": {"notes": ["They are fitted to E = −Σ J e·e over pairs of unit vectors, so a positive J favours parallel spins. There are 2 couplings, out to 7.8 Å, which take in those of longer bonds. The fit misses the energies by 0.00 meV per spin, where those energies span 0.08 meV per spin.", "All of one atom's couplings add up to: Mn +0.09 meV.", "Cooled in UppASD, the model ends in another collinear order, 0.01 meV per spin below this order. That gain is 21.5% of the cooled state's energy. In that state the Mn–Mn pairs at 7.81 Å that are parallel in this order have a mean cosine of −1.00.", "In a classical Monte Carlo (UppASD) the cooled state orders at 0.31 K, against 0.44 K in mean field. Since that state isn't the collinear order that was calculated, neither of its temperatures is given as a value.", "The remaining notes are on the crystal's structure and ground state.", "The magnetic order is undecided, since the lowest states are too close to rank with confidence."]}, "run_times": {"this_property": ["r²SCAN+U+rVV10 single point, 8 runs (spin-polarised): from 15 s (18 atoms, 24 k-points) to 39 s (36 atoms, 15 k-points) on 16 vCPUs, summing to 3.5 min.", "r²SCAN+U+rVV10 single point, 2 runs (18 atoms, 32 k-points, spin-polarised): 35 to 39 s each on 4 vCPUs (Intel Xeon).", "UppASD, classical Heisenberg Monte Carlo temperature scan with the model's ground state (1 spin and 4 couplings per cell, supercells of some thousands of spins): 22 s on 16 vCPUs (AMD EPYC).", "Together these used 66 vCPU-minutes."]}}